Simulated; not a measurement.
{"material": "amorphous Si₄₃H₃₈C₁₉ at 2.251 g/cm³", "family": "covalent amorphous films", "design": {"base": "Si", "second": "H", "second_percent": 38, "third": "C", "third_percent": 19, "fourth": null, "fourth_percent": 0, "packing": 103}, "nominal_atomic_percent": {"C": 19.0, "H": 38.0, "Si": 43.0}, "method": "One cell of this glass, which learned potentials quenched from the melt and DFT then relaxed. One cell's values scatter about the glass's. Springs hindered gas molecules from forming while it was hot, and where there is Si they also hinder any O from bonding to C or H. The density is an input. So fast a quench leaves far more dangling bonds than a real film has, and the composition may really crystallise or unmix. VASP then calculated the cells in r²SCAN+rVV10 at one k-point, without spin. A learned potential proposes how the ions follow a strain or a field, and directions in which it slides are pinned. That can leave one cell's modulus a fifth too high. The moduli are Voigt's averages, an upper bound. Neighbours are counted within 0.4 Å of the sum of their covalent radii but not across four-membered rings, and their means are over the atoms other than hydrogen. The mean bond length averages each kind of bond's median, and leaves out bonds to hydrogen. The formation energy is from the elements' crystals and molecules, with no correction. The electrons' responses are plain r²SCAN's. The spectrum is of independent electrons on a finer mesh, with the empty bands raised by HSE06's shift. The index is at 633 nm, from ε∞ in a finite field, with that spectrum's dispersion.", "check_against_measurements": {"summary": "Against measurements on deposited films, at their measured densities, this method's mean error, and its root-mean-square error in a change, were: Young's modulus 15% high and 31% (9 cases, and 4 with no value); index 31% high and 76% (10 cases, and 7 with no value); dielectric constant κ 4% low and 23% (13 cases, and 1 with no value). Over amorphous materials of all sorts, they were 1% high and 2% for 50 bond lengths, and 1% high and 13% for 53 coordination numbers. The index did no better than predicting no change. No formation energy or thermal conductivity was compared.", "properties": {"Young's modulus": {"bar": "missed, with an error in a change of 31%, against a bar of 22% and 143% for predicting no change", "least_change_taken_as_resolved": "37%"}, "dielectric constant κ": {"bar": "missed, with an error in a change of 23%, against a bar of 15% and 40% for predicting no change", "least_change_taken_as_resolved": "27%"}, "mean bond length": {"bar": "missed, with an error in a change of 2.7% among films, against a bar of 2% and 22% for predicting no change", "least_change_taken_as_resolved": "4%"}, "mean coordination number": {"bar": "missed, with an error in a change of 13% (15% among films), against a bar of 10% and 69% for predicting no change", "least_change_taken_as_resolved": "17%"}}, "failed": {"refractive index": "an error in a change of 76%, against a bar of 3.5% and 18% for predicting no change"}}, "caution": "Some of these results are doubtful; see the notes after them.", "atoms_in_the_cell": {"C": 26, "H": 52, "Si": 58}, "density_g_per_cm3": 2.251, "youngs_modulus_gpa": 118.325, "mean_coordination": 3.988, "mean_bond_length_angstrom": 2.013, "formation_energy_ev_per_atom": 0.115, "pressure_gpa": 2.956, "bulk_modulus_gpa": 71.137, "shear_modulus_gpa": 48.384, "electronic_dielectric_constant": 7.273, "hse06_gap_between_levels_at_gamma_ev": 0.996, "failures": [], "structure_from_the_learned_potential": {"cubic_cell_side_angstrom": 11.372, "positions_angstrom": {"C": [[4.8, 1.613, 9.14], [0.228, 2.191, 1.582], [5.157, 10.979, 0.186], [2.718, 3.843, 1.734], [5.727, 10.074, 6.135], [9.347, 1.667, 7.86], [2.642, 10.13, 4.137], [6.391, 8.514, 10.195], [2.089, 1.829, 4.179], [1.975, 2.758, 10.194], [10.515, 2.41, 4.513], [7.135, 11.11, 8.686], [5.233, 2.472, 1.394], [0.177, 11.139, 3.175], [4.244, 10.046, 8.83], [2.879, 0.64, 1.652], [4.567, 3.373, 4.34], [7.47, 2.306, 3.653], [3.42, 0.484, 6.486], [2.586, 8.974, 6.685], [0.421, 0.019, 6.193], [3.094, 3.172, 7.048], [4.997, 0.495, 3.728], [8.53, 0.063, 5.675], [6.158, 1.727, 6.429], [5.191, 7.473, 7.307]], "H": [[11.245, 10.611, 10.083], [6.214, 5.786, 10.219], [8.275, 4.831, 9.041], [9.128, 4.844, 0.186], [9.883, 10.356, 7.861], [9.521, 7.086, 7.928], [10.854, 6.52, 2.765], [9.279, 9.202, 1.71], [5.954, 6.887, 3.016], [4.553, 2.502, 0.525], [8.263, 6.013, 6.077], [0.692, 8.44, 2.92], [10.248, 8.988, 0.064], [4.858, 6.025, 4.402], [7.32, 0.501, 1.388], [0.166, 8.255, 9.589], [1.805, 7.276, 8.729], [11.236, 8.658, 7.368], [3.916, 7.432, 9.734], [6.83, 7.744, 5.123], [3.132, 6.293, 5.864], [0.173, 4.424, 3.193], [6.503, 6.189, 0.947], [0.697, 5.293, 9.184], [8.877, 8.84, 8.992], [1.196, 6.526, 5.05], [5.043, 8.492, 1.298], [1.554, 5.837, 3.432], [10.944, 1.533, 10.369], [7.162, 9.416, 1.295], [10.196, 4.147, 8.821], [7.591, 6.873, 8.645], [4.348, 4.234, 11.03], [6.89, 4.447, 0.576], [9.956, 7.059, 0.594], [8.094, 2.52, 0.78], [9.499, 8.232, 5.816], [8.647, 6.014, 2.089], [2.319, 5.404, 10.871], [3.923, 4.246, 9.288], [0.533, 5.477, 1.231], [10.196, 6.099, 9.828], [4.193, 6.753, 0.496], [8.847, 0.908, 10.554], [9.443, 3.786, 2.285], [8.378, 10.162, 10.849], [7.742, 8.552, 7.173], [11.016, 3.875, 10.865], [3.628, 7.801, 2.717], [2.174, 8.709, 7.663], [10.407, 11.227, 0.629], [2.181, 4.509, 4.835]], "Si": [[7.845, 2.655, 6.877], [2.876, 3.25, 5.143], [6.905, 0.005, 6.781], [9.971, 0.09, 6.895], [2.893, 4.069, 11.199], [7.367, 4.223, 3.704], [0.306, 2.582, 11.105], [5.514, 4.84, 5.027], [10.715, 3.26, 2.826], [3.114, 1.365, 9.861], [5.942, 9.309, 0.474], [11.235, 9.354, 3.782], [7.122, 4.336, 8.257], [9.44, 6.595, 3.187], [3.273, 11.021, 0.129], [1.772, 5.433, 2.04], [1.77, 0.521, 7.41], [4.896, 8.298, 9.042], [6.732, 2.999, 0.425], [1.996, 2.16, 2.261], [1.601, 5.917, 8.191], [5.824, 1.952, 4.535], [9.134, 8.838, 3.147], [1.571, 2.688, 8.222], [10.624, 3.927, 5.726], [10.538, 0.636, 1.877], [1.874, 10.63, 2.504], [0.445, 5.91, 6.165], [6.1, 5.616, 2.259], [7.235, 6.864, 10.083], [0.439, 1.042, 4.595], [10.361, 7.585, 6.827], [6.492, 8.415, 6.409], [8.196, 1.193, 9.251], [4.053, 10.229, 6.997], [5.775, 10.26, 4.251], [6.343, 2.633, 9.589], [8.045, 10.579, 4.069], [10.579, 3.086, 7.877], [3.032, 7.208, 1.287], [8.928, 5.273, 4.972], [3.32, 0.443, 4.591], [8.746, 1.897, 4.964], [1.958, 9.165, 0.687], [4.776, 0.747, 1.846], [9.287, 6.196, 10.986], [5.448, 11.28, 9.598], [4.473, 3.84, 2.462], [3.978, 8.799, 4.026], [2.434, 10.495, 9.243], [0.101, 9.264, 10.659], [8.193, 0.95, 2.502], [4.455, 1.821, 7.286], [5.514, 5.622, 7.231], [3.554, 4.72, 7.943], [3.711, 7.634, 6.064], [7.791, 9.634, 9.597], [1.34, 9.744, 5.507]]}}, "structure_relaxed_by_dft": {"cubic_cell_side_angstrom": 11.372, "positions_angstrom": {"C": [[4.794, 1.58, 9.152], [0.244, 2.18, 1.588], [5.264, 10.983, 0.268], [2.721, 3.843, 1.746], [5.707, 10.055, 6.165], [9.329, 1.639, 7.852], [2.642, 10.097, 4.153], [6.358, 8.486, 10.219], [2.079, 1.822, 4.21], [1.96, 2.728, 10.191], [10.495, 2.391, 4.512], [7.126, 11.075, 8.704], [5.281, 2.49, 1.438], [0.197, 11.123, 3.149], [4.188, 10.022, 8.873], [2.943, 0.643, 1.753], [4.557, 3.358, 4.373], [7.463, 2.303, 3.655], [3.403, 0.473, 6.495], [2.561, 8.935, 6.692], [0.373, 11.352, 6.143], [3.056, 3.162, 7.09], [5.014, 0.479, 3.774], [8.489, 0.05, 5.654], [6.148, 1.734, 6.458], [5.184, 7.45, 7.335]], "H": [[10.994, 10.803, 9.812], [6.229, 5.746, 10.237], [8.247, 4.816, 9.094], [9.288, 4.942, 0.139], [9.823, 10.29, 7.82], [9.491, 7.112, 7.892], [10.92, 6.573, 2.761], [9.394, 9.261, 1.64], [6.024, 6.908, 3.052], [4.599, 2.482, 0.567], [8.285, 6.04, 6.05], [0.744, 8.451, 2.855], [10.454, 9.183, 11.325], [4.871, 5.99, 4.41], [7.391, 0.491, 1.329], [0.172, 8.42, 9.41], [1.727, 7.254, 8.803], [11.237, 8.649, 7.286], [3.893, 7.354, 9.74], [6.831, 7.741, 5.157], [3.15, 6.261, 5.867], [0.185, 4.397, 3.244], [6.45, 6.176, 0.961], [0.708, 5.173, 9.151], [8.854, 8.791, 9.016], [1.192, 6.555, 5.051], [5.027, 8.504, 1.35], [1.561, 5.806, 3.459], [10.873, 1.592, 10.38], [7.215, 9.276, 1.329], [10.165, 4.14, 8.819], [7.56, 6.865, 8.635], [4.349, 4.165, 11.026], [6.939, 4.465, 0.544], [9.943, 7.268, 0.49], [8.128, 2.52, 0.824], [9.485, 8.233, 5.745], [8.758, 5.971, 1.996], [2.318, 5.393, 10.89], [3.9, 4.28, 9.316], [0.506, 5.411, 1.247], [10.209, 6.24, 9.729], [4.147, 6.809, 0.551], [8.878, 0.863, 10.557], [9.457, 3.798, 2.279], [8.346, 10.12, 10.896], [7.746, 8.545, 7.21], [11.061, 3.929, 10.896], [3.603, 7.839, 2.8], [2.144, 8.679, 7.67], [10.392, 11.237, 0.61], [2.164, 4.497, 4.852]], "Si": [[7.859, 2.652, 6.895], [2.863, 3.236, 5.179], [6.871, 11.37, 6.804], [9.94, 0.042, 6.87], [2.883, 4.043, 11.195], [7.374, 4.225, 3.707], [0.3, 2.602, 11.111], [5.53, 4.816, 5.046], [10.721, 3.249, 2.827], [3.117, 1.295, 9.975], [5.968, 9.279, 0.524], [11.259, 9.327, 3.73], [7.108, 4.308, 8.292], [9.482, 6.607, 3.112], [3.385, 11.091, 0.198], [1.754, 5.429, 2.049], [1.696, 0.477, 7.379], [4.848, 8.274, 9.077], [6.768, 3.012, 0.461], [2.012, 2.152, 2.291], [1.564, 5.918, 8.195], [5.824, 1.941, 4.567], [9.159, 8.846, 3.059], [1.535, 2.611, 8.232], [10.579, 3.924, 5.726], [10.559, 0.625, 1.865], [1.907, 10.63, 2.509], [0.435, 5.901, 6.146], [6.078, 5.625, 2.294], [7.223, 6.848, 10.079], [0.427, 1.022, 4.586], [10.331, 7.585, 6.775], [6.49, 8.402, 6.45], [8.2, 1.156, 9.27], [4.022, 10.22, 7.032], [5.77, 10.238, 4.283], [6.335, 2.597, 9.627], [8.037, 10.549, 4.032], [10.562, 3.07, 7.881], [2.937, 7.282, 1.263], [8.939, 5.316, 4.922], [3.317, 0.428, 4.607], [8.726, 1.886, 4.973], [1.994, 9.266, 0.592], [4.838, 0.763, 1.907], [9.339, 6.3, 10.927], [5.432, 11.257, 9.627], [4.473, 3.843, 2.488], [3.975, 8.773, 4.059], [2.309, 10.566, 9.195], [0.199, 9.534, 10.383], [8.204, 0.945, 2.486], [4.429, 1.803, 7.318], [5.495, 5.59, 7.248], [3.521, 4.722, 7.963], [3.703, 7.608, 6.085], [7.776, 9.602, 9.625], [1.31, 9.708, 5.502]]}}, "notes_on_the_results": {"known_limit": "A later test found that the cells of amorphous Si₄₃H₃₈C₁₉ at 2.251 g/cm³ (a packing of 103) have partly unmixed. On average, Si is 79% of the atoms in a cell's richer half and 23% in the other, where a random mix would give about 50% and 36%. The means over the cells may therefore depend on their size, and needn't be a uniform film's. "}, "run_times": ["melt and quenches on learned NEPs in LAMMPS, and an anneal on PET-MAD-S 1.6, 6 runs (136 to 137 atoms): 7,940 to 8,372 s each on 4 vCPUs (AMD EPYC).", "r²SCAN+rVV10 relaxation in VASP, 6 runs (136 to 137 atoms): 501 to 1,112 s each on 16 vCPUs (AMD EPYC, Intel Xeon).", "r²SCAN response to a field in VASP, with no result, 2 runs: 76 to 100 s each on 16 vCPUs (AMD EPYC).", "r²SCAN+rVV10 elastic constants in VASP, 6 runs (136 to 137 atoms): 706 to 1,457 s each on 16 vCPUs (AMD EPYC, Intel Xeon).", "HSE06 levels in VASP, 4 runs (136 to 137 atoms): 95 to 147 s each on 16 vCPUs (AMD EPYC, Intel Xeon).", "r²SCAN optical spectrum in VASP, 4 runs (136 to 137 atoms): 306 to 716 s each on 16 vCPUs (AMD EPYC).", "r²SCAN response to a field in VASP, 2 runs (136 to 137 atoms): 1,714 to 1,760 s each on 16 vCPUs (AMD EPYC).", "r²SCAN+rVV10 force constants in VASP, 2 runs (136 to 137 atoms): 801 to 930 s each on 16 vCPUs (AMD EPYC)."]}